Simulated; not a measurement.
{"formula": "Ca3Ge2As4", "space_group": "P2_1/c", "property": "band gap under pressure", "method": {"name": "r²SCAN, from cells of slightly less and more volume with the shape and atoms relaxed, at 0 K", "program": "dft", "known_error": "In our tests of r²SCAN on nine mostly stiff crystals without moments, the gap's dE/d ln V was on average 1.0 eV from the measured one and its dE/dP 7 meV per GPa, though a soft crystal's error per GPa can be many times that."}, "values": {"gap_slope_with_pressure_meV_per_GPa": -44.5, "gap_slope_with_log_volume_eV": 2.27, "least_direct_gap_slope_with_log_volume_eV": 2.13, "hydrostatic_bulk_modulus_GPa": 51.0}, "structure": {"cell": {"a": 7.311, "b": 17.932, "c": 7.271, "beta": 111.66}, "sites": [["Ca", "4e", 0.2176, 0.1833, 0.0127], ["Ca", "4e", 0.2556, 0.0583, 0.5115], ["Ca", "4e", 0.2627, 0.5616, 0.5022], ["Ge", "4e", 0.2096, 0.6271, 0.0311], ["Ge", "4e", 0.3185, 0.7409, 0.9205], ["As", "4e", 0.0027, 0.5595, 0.7453], ["As", "4e", 0.03, 0.6862, 0.2238], ["As", "4e", 0.4857, 0.1954, 0.7684], ["As", "4e", 0.4946, 0.0659, 0.2526]], "relaxed_in": "r²SCAN", "starting_structure": "a measured one from the Crystallography Open Database"}, "ground_state": {"method": "r²SCAN", "program": "dft", "energy_above_hull_meV_per_atom": 0, "band_gap_eV": 0.92, "magnetic_order": "none"}, "notes_on_the_results": {"notes": ["With 2% less and more volume (steps of 0.02 in ln V), and the shape and atoms relaxed, the pressure changes by +1.07 and −0.98 GPa, which is a bulk modulus of 51.0 GPa. Each 1% of volume changes a by 0.36%, b by 0.35% and c by 0.29%, and the angles too.", "The r²SCAN gap changes by −46 meV when squeezed and by +45 meV when stretched, so dE/d ln V is 2.27 eV and dE/dP is −44.5 meV per GPa.", "The least direct gap changes by −44 meV when squeezed and by +42 meV when stretched, so its dE/d ln V is 2.13 eV and its dE/dP is −41.7 meV per GPa.", "The remaining notes are on the crystal's structure and ground state.", "At its size, the gap in r²SCAN is typically 20 to 40% too narrow, by our tests, and can be under half the real one."]}, "run_times": {"this_property": ["r²SCAN relaxation in a fixed cell, 7 runs (36 atoms, 60 k-points): from 33 s (1 step) to 1.8 min (4 steps) on 16 vCPUs (AMD EPYC), summing to 9.7 min.", "r²SCAN single point with band energies, 3 runs (36 atoms, bands at 47 k-points): from 44 s (24 k-points) to 52 s (30 k-points) on 16 vCPUs (AMD EPYC), summing to 2.4 min.", "Together these used 3.2 vCPU-hours."]}}